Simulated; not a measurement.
{"formula": "AgIn2Se4", "space_group": "P-42m", "property": "plasma frequency and Fermi velocity", "method": {"name": "r²SCAN+rVV10", "program": "The DFT code and BoltzTraP2 26.3.1", "known_error": "In our tests on 28 metals, its plasma frequencies missed the measured ones by 13% in the median and were mostly too high, most of all in the magnets Fe and FeSn, at 1.7 and 2.6 times the measured."}, "notes": ["BoltzTraP2 interpolated the bands from 112 irreducible k-points. The sums over the Fermi surface are at 300 K, without spin–orbit coupling. The plasma frequency is Drude's, unscreened. All electrons are taken to have one mean free path λ, which isn't calculated. Correlations that make electrons heavier are left out."], "values": {"plasma_frequency_eV": 2.4, "rms_fermi_velocity_1e5_m_per_s": 3.17, "resistivity_times_mean_free_path_1e-16_ohm_m2": 28.4, "lowest_plasma_frequency_eV": 1.32, "highest_plasma_frequency_eV": 2.79, "resistivity_times_mean_free_path_along_best_axis_1e-16_ohm_m2": 22.0, "resistivity_times_mean_free_path_along_worst_axis_1e-16_ohm_m2": 67.7}, "structure": {"cell": {"a": 5.59, "c": 6.255}, "sites": [["Ag", "1a", 0, 0, 0], ["In", "2f", 0.5, 0, 0.5], ["Se", "4n", 0.2735, 0.2735, 0.2341]], "relaxed_in": "r²SCAN+rVV10", "starting_structure": "a calculated one from the Alexandria database"}, "ground_state": {"method": "r²SCAN+rVV10", "program": "dft", "energy_above_hull_meV_per_atom": 88, "magnetic_order": "none"}, "notes_on_the_results": {"notes": ["The plasma frequency is 2.79 eV in the ab plane and 1.32 along c, with a root mean square of 2.40. On their own k-mesh, these sums have 0.61 states per eV and atom at the Fermi level.", "The resistivity times λ is 22.0 × 10⁻¹⁶ Ω m² in the ab plane and 67.7 along c, with a harmonic mean of 28.4."]}, "run_times": {"this_property": ["r²SCAN+rVV10 single point with band energies (7 atoms, 250 k-points, bands at 48 k-points): 20 s on 4 vCPUs (AMD EPYC).", "r²SCAN+rVV10 single point with band energies, 2 runs (7 atoms, 250 k-points): 13 s (bands at 112 k-points) and 25 s (bands at 320 k-points) on 16 vCPUs (AMD EPYC).", "BoltzTraP2, band interpolation and Boltzmann transport, 2 runs (7 atoms, 3 bands): 3 s (48 irreducible k-points) and 3 s (112 irreducible k-points) on 4 vCPUs (AMD EPYC).", "Together these used 12 vCPU-minutes."]}}